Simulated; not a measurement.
{"formula": "NbIrGa", "space_group": "P-6m2", "property": "Mössbauer parameters", "of": {"nucleus": "193Ir"}, "method": {"name": "r²SCAN", "program": "dft", "known_error": "These runs use's own PAW data, which differ from the ground state's."}, "notes": ["Spin–orbit coupling is left out, which can move the gradients at and beside Ir. In our tests it moved some heavy elements' by next to nothing, and Bi's in Bi₂Se₃ by over half.", "The line was fitted to shifts from −2.26 to +0.26 mm/s, so one outside that range may be further off."], "values": {"sites": {"Ir": {"isomer_shift_mm_per_s": 0.38, "quadrupole_splitting_mm_per_s": 1.82, "Vzz_1e21_V_per_m2": 11.8, "asymmetry": 0, "Vzz_axis": "along c"}}}, "structure": {"cell": {"a": 4.326, "c": 2.854}, "sites": [["Nb", "1a", 0, 0, 0], ["Ir", "1d", "1/3", "2/3", 0.5], ["Ga", "1f", "2/3", "1/3", 0.5]], "relaxed_in": "r²SCAN", "starting_structure": "a calculated one from the Alexandria database"}, "ground_state": {"method": "r²SCAN", "program": "dft", "energy_above_hull_meV_per_atom": 16, "magnetic_order": "none"}, "notes_on_the_results": {"notes": ["The parameters are for atoms at rest. Velocities are for the γ ray of 73 keV. The splitting has the sign of eQVzz, for the ground level's tabulated quadrupole moment Q of +751 mb (Stone, IAEA, INDC(NDS)-0833, 2021).", "By Löwdin's projections in the DFT code, Ir's d orbitals hold 7.93 electrons, and dxy + dx²−y² − (dxz + dyz)/2 − dz² is +0.05, with z along the axis of Vzz. These counts move charge from anions to cations, so they compare only between sites with like neighbours, and to about 0.03 electron. A positive imbalance makes Vzz more positive, but uneven p orbitals, which aren't counted, often outweigh it.", "The isomer shift is against Ir metal, from the density at the nucleus by a straight line that is fitted to the measured shifts of 7 sites. So few sites make the known error itself unsure, and five of them are complex ions, which we calculated in salts of our own choice.", "The remaining notes are on the crystal's structure and ground state.", "The crystal lies 16 meV per atom above another structure of this formula, one from OQMD in space group P-62m."]}, "run_times": {"this_property": ["r²SCAN single point with electric field gradients (3 atoms, 26,364 k-points): 92 s on 4 vCPUs (Intel Xeon).", "r²SCAN single point with electric field gradients on a coarser k-mesh as a check (3 atoms, 10,469 k-points): 29 s on 4 vCPUs (Intel Xeon).", "r²SCAN single point (3 atoms, 5,175 k-points): 14 s on 4 vCPUs (AMD EPYC).", "Together these used 9.0 vCPU-minutes."]}}